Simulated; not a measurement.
{"formula": "C15H12Cl2N2", "space_group": "P-1", "property": "band gap", "method": {"name": "HSE06, without phonons or spin–orbit coupling, but for the values that name the coupling", "program": "dft", "known_error": "In our tests on crystals of molecules or rare-gas atoms, HSE06's gap was 2 to 4.6 eV narrower than our G₀W₀'s and 3.8 narrower than one measured band gap, though 0.3 above one edge of absorption."}, "notes": ["HSE06's band edges were sought on its k-mesh, at points where the ground state's bands lie at or near their edges, and where its own levels pointed to a narrower gap. So a place that symmetry doesn't fix is usually taken from those bands, and is only rough.", "Coordinates of k are in the reciprocal axes of the conventional cell."], "values": {"band_gap_eV": 4.01, "gap_type": "indirect", "valence_top_at": "zone-boundary point k = (0.5, 0, 0)", "conduction_bottom_at": "near k = (0.22, −0.06, 0.11)", "least_direct_gap_eV": 4.09, "least_direct_gap_at": "near k = (0.29, −0.12, 0.01)", "band_gap_with_spin_orbit_eV": 4.01}, "structure": {"cell": {"a": 6.19, "b": 10.031, "c": 10.618, "alpha": 83.29, "beta": 77.44, "gamma": 80.1}, "sites": [["C", "2i", 0.0192, 0.2986, 0.3819], ["C", "2i", 0.033, 0.0421, 0.7465], ["C", "2i", 0.0466, 0.1337, 0.8471], ["C", "2i", 0.0416, 0.185, 0.4686], ["C", "2i", 0.0609, 0.3202, 0.0213], ["C", "2i", 0.1324, 0.7354, 0.9726], ["C", "2i", 0.1411, 0.8286, 0.0574], ["C", "2i", 0.1567, 0.3962, 0.3751], ["C", "2i", 0.1953, 0.1692, 0.55], ["C", "2i", 0.243, 0.1883, 0.8405], ["C", "2i", 0.2477, 0.2811, 0.9278], ["C", "2i", 0.3096, 0.3824, 0.4551], ["C", "2i", 0.3272, 0.2707, 0.5453], ["C", "2i", 0.4263, 0.0335, 0.6828], ["C", "2i", 0.4759, 0.2646, 0.6422], ["H", "2i", 0.0376, 0.9365, 0.7875], ["H", "2i", 0.0613, 0.8932, 0.5285], ["H", "2i", 0.0645, 0.3935, 0.0877], ["H", "2i", 0.102, 0.6895, 0.68], ["H", "2i", 0.1263, 0.9279, 0.2851], ["H", "2i", 0.295, 0.8684, 0.0533], ["H", "2i", 0.3473, 0.7485, 0.4055], ["H", "2i", 0.3996, 0.3241, 0.921], ["H", "2i", 0.4106, 0.4617, 0.4495], ["H", "2i", 0.4325, 0.9444, 0.7521], ["H", "2i", 0.4411, 0.3603, 0.6876], ["H", "2i", 0.4305, 0.9807, 0.3976], ["N", "2i", 0.2193, 0.0483, 0.6342], ["N", "2i", 0.4385, 0.1539, 0.7443], ["Cl", "2i", 0.1344, 0.5398, 0.2672], ["Cl", "2i", 0.371, 0.6823, 0.8579]], "relaxed_in": "r²SCAN+rVV10", "starting_structure": "a measured one from the Crystallography Open Database"}, "ground_state": {"method": "r²SCAN+rVV10", "program": "dft", "energy_above_hull_meV_per_atom": 295, "band_gap_eV": 3.09, "magnetic_order": "none"}, "notes_on_the_results": {"notes": ["Spin–orbit coupling doesn't change the gap in r²SCAN on this structure, and so is taken not to change HSE06's."]}, "run_times": {"this_property": ["HSE06 single point with band energies (62 atoms, 12 k-points, bands at 8 k-points): 63 s on 32 vCPUs (Intel Xeon).", "r²SCAN single point, 2 runs (62 atoms): 5 s (18 k-points) and 21 s (72 k-points) on 16 vCPUs.", "r²SCAN single point with band energies, 3 runs (62 atoms, 18 k-points): from 10 s (bands at 15 k-points) to 17 s (bands at 81 k-points) on 16 vCPUs (AMD EPYC), summing to 41 s.", "r²SCAN+SOC single point with band energies (62 atoms, 18 k-points, with a search for the band edges over many further k-points): 32 s on 16 vCPUs (AMD EPYC).", "Together these used 60 vCPU-minutes.", "Of these, the runs added for a study of the band edges with spin–orbit coupling (methods run: r²SCAN, r²SCAN+SOC) used 26 vCPU-minutes.", "A calculation may also rest on runs that weren't added for it."]}}